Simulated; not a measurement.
{"formula": "SrMgNi", "space_group": "Immm", "property": "optical response and colour of a metal", "method": {"name": "r²SCAN", "program": "dft", "known_error": "In our tests on 21 metals, its reflectance near 633 nm missed the measured one by 4 percentage points in the median, but by 19 to 28 in copper, TiN and AuAl₂, and in an earlier test by 38 in VN."}, "notes": ["The spectrum is that of independent particles, without local fields or spin–orbit coupling. The free electrons' damping isn't calculated, but taken as 0.1 eV. The transitions between bands are smeared by 0.1 eV, and their lifetimes, which would smooth peaks and dips, are left out.", "A reflectance is a flat surface's at normal incidence, and the colour is that of its mirror reflection in daylight. They and ε are means over polarisations. The film is free-standing and has that mean ε, and the sunlight is AM1.5G. The sphere is far smaller than the wavelength, and a value for a range is a mean over photon energy.", "The lowest plasmon is taken as the first energy at which ε₁ rises through zero with an ε₂ under 2, or under 5 if that zero is sharp. The strongest peak of energy loss can lie far higher."], "values": {"unscreened_plasma_energy_of_free_electrons_eV": 3.57, "least_unscreened_plasma_energy_over_polarisations_eV": 2.97, "polarisation_of_plasmon_and_onset": "along a", "lowest_plasmon_eV": 6.44, "interband_onset_eV": null, "reflectance_percent": {"450 nm": 57, "550 nm": 61, "633 nm": 61, "650 nm": 62}, "permittivity_at_633_nm": {"ε1": -7.7, "ε2": 15}, "interband_ε2": {"0.5 eV": 30, "0.75 eV": 41, "1 eV": 32, "1.25 eV": 28, "1.5 eV": 22, "2 eV": 15, "3 eV": 6.6, "5 eV": 2.1}, "plasmonic_quality_−ε1/ε2_at_633_nm": 0.51, "colour_CIELAB": {"L*": 82, "a*": -1, "b*": 3, "C*": 3}, "sunlight_absorbed_by_an_opaque_piece_percent": 38, "daylight_through_a_10_nm_film_percent": 32, "width_of_hyperbolic_range_eV": 0.0, "absorption_of_a_small_sphere_in_water_um2_per_um3": {"400 to 700 nm": 26, "700 to 1350 nm": 5.8}, "mean_interband_ε2_from_800_to_2500_nm": 32}, "structure": {"cell": {"a": 4.096, "b": 6.347, "c": 11.585}, "sites": [["Sr", "4i", 0, 0, 0.2957], ["Mg", "4g", 0, 0.2215, 0], ["Ni", "4j", 0.5, 0, 0.0964]], "relaxed_in": "r²SCAN", "starting_structure": "a calculated one from the Alexandria database"}, "ground_state": {"method": "r²SCAN", "program": "dft", "energy_above_hull_meV_per_atom": 121, "magnetic_order": "none"}, "notes_on_the_results": {"notes": ["The free electrons' plasma energy is 3.57 eV (4.2 along a, 3.5 along b and 3.0 along c). The plasmon is given for light polarised along a, where the crystal conducts best. With the transitions between bands, the lowest plasmon lies at 6.44 eV, where that polarisation's ε₁ rises through zero and ε₂, with the free electrons' part, is 1.2. By axis, the lowest plasmons are: 6.44 eV along a, none under 8 eV along b and none under 8 eV (a zero at 0.41 eV is too damped) along c.", "Up to 8 eV, the mean ε₂ of the transitions between bands has a local peak of 41 at 0.8 eV. For light polarised along a, the ε₂ of the transitions between bands is already over 1 at 0.3 eV, the lowest energy that is looked at, so no onset is given. A clear window, in which it stays under 1 just above the plasmon, is looked for only where the plasmon lies under 5 eV.", "At 633 nm, by axis, ε is −11 + 15i along a, −5.2 + 11i along b and −6.6 + 19i along c. Depending on the polarisation, it reflects 67% along a, 56% along b and 60% along c, a contrast of 12 points by the unrounded values.", "Between 0.5 and 5 eV, a small sphere of it in water absorbs with its most prominent peak at 4.76 eV, where its cross-section for each volume is 166 μm² per μm³ and ε is −2.6 + 2.1i for the polarisation that absorbs most. The sphere's plasmon needs ε₁ near −3.5 and a small ε₂.", "From 0.41 eV to 0.88 eV, ε₁ is negative for one polarisation and positive for another, and that is the widest of several such stretches. But to count as hyperbolic it has to be larger in size than ε₂ in both, and no such range is 0.05 eV wide. Within that stretch it comes nearest at 0.56 eV, where ε is −35 + 41i along a, −12 + 37i along b and 24 + 37i along c."]}, "run_times": {"this_property": ["r²SCAN single point with independent-particle optics (6 atoms, 432 k-points, 102 bands, k·p interpolation between the k-points): 58 s on 4 vCPUs (AMD EPYC)."]}}